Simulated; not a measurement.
{"formula": "Sc2Se3", "space_group": "P-31c", "property": "large polarons", "method": {"name": "r²SCAN, by Fröhlich's model and Feynman's solution of it, from the band masses, the Born charges and the vibrations at Γ", "program": "dft", "known_error": "In our tests on six simple semiconductors and halides, the electrons' coupling lay within 20% of the value that follows from measurements in five (listed by Devreese, arXiv:cond-mat/0004497) and was half of it in CuCl (whose measured phonon we took from memory), and holes, edges of d or f bands and compounds of Pb, Bi or Po weren't tested."}, "notes": ["Spin–orbit coupling is left out. Where an edge is made of the levels of Se, other than s levels, it can change that carrier's mass severalfold, and the other values change with the mass.", "Masses are in electron masses, at the polar phonons' energy from each band edge, and α is the Fröhlich coupling. The model leaves out short-range forces, which can trap a carrier whatever its α.", "Here k is in the reciprocal vectors of the cell that is given.", "The remaining notes are on the crystal's structure and ground state.", "The gap in r²SCAN is typically 20 to 30% too narrow, by our tests."], "caution": "Some of these results are doubtful; see the notes after them.", "structure": {"cell": {"a": 6.687, "c": 12.734}, "sites": [["Sc", "2b", 0, 0, 0], ["Sc", "2c", "1/3", "2/3", 0.25], ["Sc", "4f", "1/3", "2/3", 0.5166], ["Se", "12i", 0.0179, 0.342, 0.1204]], "relaxed_in": "r²SCAN", "starting_structure": "a calculated one from the Open Quantum Materials Database"}, "values": {"electron_frohlich_coupling": 1.34, "electron_polaron_binding_meV": 49, "electron_polaron_mass_m_e": 1.2, "hole_frohlich_coupling": 0.945, "hole_polaron_binding_meV": 34, "hole_polaron_mass_m_e": 0.55, "mean_longitudinal_polar_phonon_meV": 36}, "ground_state": {"method": "r²SCAN", "program": "dft", "energy_above_hull_meV_per_atom": 19, "magnetic_order": "none"}, "notes_on_the_results": {"notes": ["ε∞ is 8.32 and ε₀ is 20.5, and 1/ε∞ − 1/ε₀, as a mean over directions, is 0.0714. The longitudinal polar modes that screen most lie at about 37 meV.", "Electrons, at a point near k = (0.33, 0.33, 0.42): the conductivity mass is 0.93, and α uses ⟨√m⟩² = 0.92, over 2 bands. Summed over the polar modes, α is 1.34, and with a mean phonon of 36 meV the length √(ħ/2mω) is 10.7 Å. The polaron is bound by 49.0 meV, and its mass is 1.2.", "Holes, at Γ: the conductivity mass is 0.46, and α uses ⟨√m⟩² = 0.46, over 2 bands. Summed over the polar modes, α is 0.95, and with a mean phonon of 36 meV the length √(ħ/2mω) is 15.2 Å. The polaron is bound by 34.5 meV, and its mass is 0.55. With the band's anisotropy, the coupling is taken to add to the polaron's mass as α = 1.06 would in a round band. By direction and band, the masses run from about 0.17 to 1.3 or more, so one mass stands for them only roughly.", "With so narrow a calculated gap, ε∞ and a light band's mass can be far off, and the polarons' values with them.", "The remaining notes are on the crystal's structure and ground state.", "The crystal lies 19 meV per atom above another structure of this formula, one from the Materials Project in space group Fddd."]}, "run_times": {"this_property": ["r²SCAN DFPT Γ-point phonons, permittivity and Born charges with their ground state (20 atoms, 75 k-points, further k-points of its own for the field's response): 66 s on 16 vCPUs (AMD EPYC).", "r²SCAN single point with band energies, 2 runs (20 atoms, 32 k-points): 27 s (bands at 56 k-points) and 30 s (bands at 71 k-points) on 16 vCPUs (Intel Xeon).", "r²SCAN single point with band energies, 2 runs (20 atoms, 32 k-points): 16 s (bands at 1 k-point) and 22 s (bands at 7 k-points) on 4 vCPUs (Intel Xeon).", "Together these used 35 vCPU-minutes."]}}